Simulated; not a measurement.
{"formula": "MnIrPt6", "space_group": "C2/m", "property": "magnetocrystalline anisotropy and orbital moments", "method": {"name": "r²SCAN with spin–orbit coupling, in the projected form, by second variation, summed by tetrahedra", "program": "dft", "known_error": "On 20 ferromagnetic metals in our tests, given their measured structures and orders, it had the measured easy direction for 16 and the anisotropy constant within a factor of two for 10, but another order can reverse its sign. r²SCAN has no unique form for spins that can tilt. On 60 random magnets with small cells, in the DFT code but with smearing, older PAW data and coarser k-meshes, the spin–orbit part in its multicollinear form, which we trust less, differed from the projected form's by a median of 21%, and had the other sign for 6. In the projected form, second variation came within 10% of self-consistent runs for 56 of the 58 of those that had both."}, "notes": ["With so heavy an element, second variation can be a third off a self-consistent result.", "The anisotropy is for 0 K, and includes the dipolar energy. We haven't tested the orbital moments against measurements.", "An element's sites are numbered as they come in the structure.", "The remaining notes are on the crystal's structure and ground state.", "r²SCAN can give a metal moments that are too large, or that the real one lacks, and can choose the wrong order."], "values": {"anisotropy_constant_MJ_per_m3": 3.74, "anisotropy_energy_meV_per_magnetic_atom": 2.8, "easy_axis": "[1 0 −0.37]", "hard_axis": "[0.60 0 1]", "direction_is_clear_of_the_k_point_error": true, "orbital_moments_μB": {"spins along [1 0 −0.37]": {"Mn": 0.049, "Ir": 0.051, "Pt3": -0.018}, "spins along b": {"Mn": 0.044, "Ir": 0.011, "Pt3": 0.006}}}, "structure": {"cell": {"a": 8.771, "b": 3.914, "c": 7.814, "beta": 116.55}, "sites": [["Mn", "2a", 0, 0, 0], ["Ir", "2c", 0, 0, 0.5], ["Pt", "4i", 0.2488, 0, 0.3739], ["Pt", "4i", 0.2484, 0, 0.8747], ["Pt", "4i", 0.4996, 0, 0.2473]], "relaxed_in": "r²SCAN", "starting_structure": "a calculated one from the Alexandria database"}, "ground_state": {"method": "r²SCAN", "program": "dft", "energy_above_hull_meV_per_atom": 80, "magnetic_order": "antiferromagnetic"}, "notes_on_the_results": {"notes": ["In the calculated order, spins are parallel out to 3.91 Å, and opposed in all of the Mn–Mn pairs at 4.80 Å. The real crystal's pattern can be another.", "Spin–orbit coupling is added to the collinear state by second variation. In r²SCAN the spin moments within atomic spheres are Mn ±4.01, Ir ±0.28 μB.", "The easiest direction is [1 0 −0.37]. Spins along b cost 2.80 meV per magnetic atom more, and along [0.60 0 1], the hardest, 4.24. The barrier between the first two is K = 3.74 MJ/m³, to within about 0.13 from the k-points and how they are summed.", "In meV per magnetic atom, the energy along b less that along [1 0 −0.37] is made of +2.80 from spin–orbit coupling in second variation with smearing, +0.07 from removing the smearing and −0.06 from the dipolar fields between the atoms (without a sample's shape). Half the change in each element's spin–orbit energy is Mn −0.06, Ir −0.05, Pt +1.67. That splits what two elements cause together equally between them, and would add up to the first part if second order were exact. Here the shares add up to +1.56, which is far from it, so they are at best a rough guide to which element causes the anisotropy.", "Orbital moments are means over a site's atoms, projected on orthogonalised (Löwdin) atomic orbitals, in second variation, and positive where parallel to the atom's spin.", "The dipolar part is summed over the spin density of the run without spin–orbit coupling. It leaves out each atom's field on itself, taking an atom to be all the points that lie nearest to it.", "In its projected form, r²SCAN sees the spin density only along the direction that is being tested, so a tilt of the spins away from that direction has no exchange field.", "The finest k-mesh has 1,536 points. The directions' energies are summed on it by tetrahedra, which have no smearing but converge more slowly with the k-mesh. The density, the spin and orbital moments and the elements' shares have a Gaussian smearing of 0.1 eV. The PAW data and the cutoff, of 627 eV, are the defaults of the DFT code."]}, "run_times": {"this_property": ["r²SCAN single point (16 atoms, 192 k-points, spin-polarised): 48 s on 16 vCPUs (Intel Xeon).", "NumPy and SciPy, dipolar sum over the spin density: 7 s on 16 vCPUs (Intel Xeon).", "r²SCAN single point with force-theorem magnetic anisotropy, continued from the converged state (16 atoms, 192 k-points, 1,536-point k-mesh for the non-self-consistent bands, spin-polarised): 14 min on 16 vCPUs (Intel Xeon).", "Together these used 4.1 vCPU-hours."]}}